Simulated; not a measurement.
{"formula": "HfZrO4", "space_group": "P-4m2", "property": "Seebeck coefficient against doping and temperature", "of": {"carriers": "electrons"}, "method": {"name": "Boltzmann equation at a constant relaxation time, on r²SCAN's bands with spin–orbit coupling", "program": "The DFT code and BoltzTraP2 26.3.1"}, "notes": ["BoltzTraP2 interpolated the bands from 319 k-points that symmetry leaves distinct, and misses further points near the edges by about 2 meV.", "Each mass is that of one parabolic band with as many electrons and the same conductivity or Seebeck coefficient.", "The values without an axis are for grains of all orientations side by side.", "While one sign of carrier conducts, the coefficient depends on how the relaxation time changes with energy, and not on its length. The second set of values has scattering in proportion to the density of states, which in doped crystals missed measurements by more, nearly always falling short, and sometimes had the wrong sign.", "Doping only moves the Fermi level in the static crystal's bands, which is crude at 10²¹ per cm³. Phonon drag and polarons are left out, and whether the crystal can be so doped or so heated isn't calculated.", "The remaining notes are on the crystal's structure and ground state.", "The gap in r²SCAN is typically 20 to 30% too narrow, by our tests."], "caution": "Some of these results are doubtful; see the notes after them.", "structure": {"cell": {"a": 3.589, "c": 5.215}, "sites": [["Hf", "1a", 0, 0, 0], ["Zr", "1c", 0.5, 0.5, 0.5], ["O", "2g", 0, 0.5, 0.1951], ["O", "2g", 0, 0.5, 0.6979]], "relaxed_in": "r²SCAN", "starting_structure": "an ordered model of a disordered alloy, made by putting other elements into a structure from the Materials Project or the Crystallography Open Database and relaxing it with the learned potential PET-OMat"}, "values": {"net_doping_per_cm3": [1e+18, 1e+19, 1e+20, 1e+21], "seebeck_coefficient_microvolt_per_K": {"300 K": [-506, -311, -138, -83], "600 K": [-643, -446, -263, -144], "900 K": [-742, -544, -352, -190]}, "seebeck_coefficient_with_scattering_by_density_of_states_microvolt_per_K": {"300 K": [-447, -253, -85, 25], "600 K": [-542, -345, -156, -10], "900 K": [-616, -418, -224, -57]}, "seebeck_coefficient_by_axis_microvolt_per_K": {"a": {"300 K": [-507, -311, -139, -86], "600 K": [-646, -449, -266, -147], "900 K": [-745, -547, -355, -191]}, "c": {"300 K": [-504, -308, -133, -52], "600 K": [-618, -421, -234, -106], "900 K": [-714, -516, -324, -171]}}, "conductivity_over_relaxation_time_1e18_per_ohm_m_s": {"300 K": [0.028, 0.28, 2.7, 19], "600 K": [0.023, 0.23, 2.2, 17], "900 K": [0.017, 0.17, 1.6, 14]}, "conductivity_over_relaxation_time_by_axis_1e18_per_ohm_m_s": {"a": {"300 K": [0.037, 0.37, 3.5, 26], "600 K": [0.031, 0.3, 2.9, 23], "900 K": [0.023, 0.23, 2.2, 19]}, "c": {"300 K": [0.01, 0.1, 0.95, 5.2], "600 K": [0.0075, 0.075, 0.69, 4.2], "900 K": [0.0049, 0.048, 0.46, 3.4]}}, "fermi_level_above_the_conduction_band_bottom_eV": {"300 K": [-0.09, -0.02, 0.06, 0.21], "600 K": [-0.24, -0.12, 0.01, 0.17], "900 K": [-0.44, -0.27, -0.08, 0.12]}, "conductivity_mass_in_electron_masses": {"300 K": [1.0, 1.0, 1.1, 1.5], "600 K": [1.2, 1.2, 1.3, 1.7], "900 K": [1.7, 1.7, 1.7, 2.1]}, "seebeck_mass_in_electron_masses": {"300 K": [1.1, 1.1, 1.2, 2.9], "600 K": [1.6, 1.6, 1.8, 2.9], "900 K": [2.3, 2.3, 2.4, 2.9]}, "highest_power_factor_over_relaxation_time_1e10_W_per_m_K2_s": {"300 K": 13, "600 K": 34, "900 K": 49}, "doping_at_that_power_factor_per_cm3": {"300 K": 1e+21, "600 K": 1e+21, "900 K": 1e+21}, "seebeck_coefficient_at_that_power_factor_microvolt_per_K": {"300 K": -83, "600 K": -144, "900 K": -190}, "with_a_coefficient_of_at_least_100_microvolt_per_K": {"highest_power_factor_over_relaxation_time_1e10_W_per_m_K2_s": {"300 K": 5.6}, "doping_at_that_power_factor_per_cm3": {"300 K": 2e+20}, "seebeck_coefficient_at_that_power_factor_microvolt_per_K": {"300 K": -100}}, "gap_of_these_bands_eV": 4.84}, "ground_state": {"method": "r²SCAN", "program": "dft", "energy_above_hull_meV_per_atom": 38, "magnetic_order": "none"}, "notes_on_the_results": {"notes": ["The bands have a gap of 4.84 eV, against a gap of 4.85 eV without spin–orbit coupling.", "Within 0.3 eV of their bottom, the conduction bands have minima at Γ (one valley), at X (2 valleys, 0.18 eV higher) and at Γ (one valley, 0.27 eV higher). Valleys with a barrier of under 15 meV between them count as one.", "The highest power factor is sought among the dopings of 10¹⁷ to 10²¹ per cm³ that give the coefficient the carriers' own sign, and leave the Fermi level within 0.5 eV of the gap. At 300, 600 and 900 K it is still rising at one of those limits. At 300 K its coefficient is under 100 μV/K in size, so the carriers' own conduction of heat would leave a poor thermoelectric."], "on_the_method": {"known_error": "In our only tests with gaps over 1 eV in r²SCAN, on three oxides and TiCoSb, whose gaps reach 2.2 eV, it fell short of all 14 measured coefficients, typically by a third."}}, "run_times": {"this_property": ["r²SCAN+SOC single point with band energies, 2 runs (6 atoms, 150 k-points): 17 s (bands at 72 k-points) and 17 s (bands at 46 k-points) on 4 vCPUs.", "r²SCAN+SOC single point with band energies (6 atoms, 150 k-points, bands at 241 k-points): 15 s on 16 vCPUs (AMD EPYC).", "BoltzTraP2, band interpolation and Boltzmann transport (6 atoms, 18 bands, 319 irreducible k-points): 11 s on 4 vCPUs (AMD EPYC).", "BoltzTraP2, band interpolation and search for valleys (6 atoms, 18 bands, 319 irreducible k-points): 5 s on 4 vCPUs (AMD EPYC).", "Together these used 7.3 vCPU-minutes."]}}